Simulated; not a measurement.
{"formula": "Cu2(OH)3Cl", "space_group": "P2_1/c", "property": "band gap", "method": {"name": "HSE06, without phonons or spin–orbit coupling", "program": "dft", "known_error": "In our tests on nine magnetic oxides of copper, HSE06's gap was always wider than the measured one, by 1.4 eV on average."}, "notes": ["HSE06's band edges were sought on its k-mesh, at points where the ground state's bands lie at or near their edges, and where its own levels pointed to a narrower gap. So a place that symmetry doesn't fix is usually taken from those bands, and is only rough.", "Excitations within a partly filled d shell can absorb light far below this gap.", "Coordinates of k are in the reciprocal axes of the conventional cell.", "The remaining notes are on the crystal's structure and ground state.", "r²SCAN can choose the wrong magnetic order, or give one to a crystal that really has none."], "structure": {"cell": {"a": 6.155, "b": 6.86, "c": 10.025, "beta": 116.94}, "sites": [["Cu", "2a", 0, 0, 0], ["Cu", "2b", 0.5, 0, 0], ["Cu", "4e", 0.0095, 0.2315, 0.2523], ["O", "4e", 0.1414, 0.5222, 0.7239], ["O", "4e", 0.2175, 0.6743, 0.46], ["O", "4e", 0.2658, 0.2104, 0.9478], ["H", "4e", 0.3046, 0.185, 0.5207], ["H", "4e", 0.2665, 0.7124, 0.0272], ["H", "4e", 0.3199, 0.5232, 0.7695], ["Cl", "4e", 0.3115, 0.5083, 0.1877]], "relaxed_in": "r²SCAN", "starting_structure": "a measured one from the Crystallography Open Database"}, "values": {"band_gap_eV": 3.84, "gap_type": "indirect", "valence_top_at": "zone-boundary point k = (0, 0.5, 0.5)", "conduction_bottom_at": "zone-boundary point k = (0.5, 0.5, −0.5)", "least_direct_gap_eV": 3.87, "least_direct_gap_at": "near k = (0.02, 0.5, −0.21)", "sizes_of_the_largest_moments_within_atomic_spheres_μB": {"Cu": 0.77}}, "ground_state": {"method": "r²SCAN", "program": "dft", "energy_above_hull_meV_per_atom": 0, "band_gap_eV": 1.2, "magnetic_order": "antiferromagnetic"}, "run_times": {"this_property": ["HSE06 single point with band energies (36 atoms, 24 k-points, bands at 7 k-points, spin-polarised): 2.1 min on 16 vCPUs (Intel Xeon)."]}}